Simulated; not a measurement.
{"step": "CH2CN(CH2)CH2* → CH2CNCH2* + CH2*", "face": "NiSi₂(111)", "about": "Part of a network of reactions for the thermal atomic layer deposition of NiSi2 on itself. The slab was cut from the crystal at rev-vdW-DF2's lattice (a = 5.437 Å), and is 10.9 Å thick, with its lowest 50% of atoms held and Si outermost. In rev-vdW-DF2 it had the lowest surface energy of 18 endings of 9 low-index faces that aren't polar, each in its smallest cell, at chemical potentials midway between those of the film's equilibria with its two neighbouring solids. In rev-vdW-DF2's tests of this slab with Cl, CO and an adatom, a finer k-mesh than the energies' moved an energy of adsorption by up to 0.02 eV (2.5%), a wider cell (where the site was the same) by 0.009 eV (1.1%), and more held layers by 0.01 eV (1.2%), where the percentages are of those energies' mean size.", "method": "Plane-wave PAW DFT in our DFT code. rev-vdW-DF2 made the structures and vibrations, from starts that learned potentials proposed, and r²SCAN+rVV10, optB88-vdW and RPBE are single points on those structures. optB88-vdW is close kin to rev-vdW-DF2, so their agreement shows little, and RPBE has no dispersion, so it binds large fragments too weakly. A star marks what is adsorbed. Each fragment is alone in its cell on a clean face, where a film that grows is crowded and rough. Energies are electronic, with no zero-point energy unless they say so. The slab is Ni36Si72, with its lowest 54 atoms held, in a cell of 1.15 nm² by 27.5 Å, with a dipole correction. Its k-mesh is 2×2 shifted for structures and 3×3 shifted for energies, which are extrapolated from a Gaussian smearing of 0.2 eV. Each energy had a search for lower electronic states. rev-vdW-DF2's also tested for a magnet, and the other methods have spin only where it found one. Wavenumbers are with the slab held still, so by the reduced mass the stretch of a bond to one of its atoms is too low, by up to about half where that atom is much the lighter. Reactants and products are each at their lowest found, and apart, from runs that aren't among those timed here. Atoms count as bonded within 1.22 times the sum of their covalent radii plus 0.1 Å, and hollows of different stacking aren't told apart.", "search": "The learned potential PET-MAD began 18 scans and 40 guesses with the bonds half made, and refined the lowest, which it also tried at 24 other places. Another learned potential climbed from 32 copies of the lowest tops. DFT tried 3 of the lowest paths, and a lower one may exist. Moves between sites and conformers are taken to be faster than the step. One calculator jumped between all these structures, which is the likely cause of any warning on its trajectory's energy.", "known_errors": ["Against 15 barriers of small molecules on Ru, Rh, Ir and NiAl, derived from measurements (three are those of functionals that match molecular beams, one of them RPBE), the mean absolute error was 0.41 eV (46% of the mean size) in rev-vdW-DF2, 0.50 (55%) in r²SCAN+rVV10, 0.35 (39%) in optB88-vdW and 0.16 (18%) in RPBE. On average rev-vdW-DF2 put the 7 from the gas 0.56 eV (77%) too low, the 5 splittings on the surface 0.29 eV (31%) too low and the 3 recombinations 0.28 eV (22%) too high. In rev-vdW-DF2, 29 differences between them of over 0.2 eV (0.87 on average) were 58% off, and 86% had the right sign. So rev-vdW-DF2 missed our pass mark (0.2 eV and 25%, with differences under 50% off and 85% right in sign). RPBE met it. Trends between faces are barely tested. No measured case had a halogen, a precursor or a large ligand, or was on Mo or a silicide.", "A random 162 steps were searched again on PET-MAD alone, about three times as hard and from another seed. In rev-vdW-DF2 its top was over 0.1 eV lower (about 14% of a typical barrier) in 24, and that much higher in 11. Only 10 of the lower ones were converged saddles that lead to the products, and those were at most 0.5 eV lower.", "As a test of the program alone, VASP made r²SCAN+rVV10 single points on the same structures for 1099 steps of smaller fragments without spin. Its barriers differed from our DFT code's by a mean 0.004 eV (0.6% of their mean size), and by at most 0.03."], "outcome": "The top is a saddle that was converged on DFT's forces, with a negative curvature along its mode. DFT relaxations from its two sides gave the structures before and after it. Those could stop at 0.05 eV/Å, so either may be a shelf and no true minimum.", "top_above_the_reactants_eV": {"rev-vdW-DF2": 1.65, "r²SCAN+rVV10": 1.63, "optB88-vdW": 1.61, "RPBE": 1.76, "range": "0.15 eV, 9% of their mean size (0.04 eV without RPBE)"}, "reaction_energy_eV": {"rev-vdW-DF2": 0.61, "r²SCAN+rVV10": 0.6, "optB88-vdW": 0.64, "RPBE": 0.64, "range": "0.04 eV, 6% of their mean size (0.04 eV without RPBE)", "signs": "agree"}, "rates": {"about": "By transition-state theory, at kT/h over the highest in free energy of the top and the two sides, with no tunnelling, diffusion or count of equivalent paths. Where two fragments meet, a constant is per site, and is to be multiplied by both coverages. The adsorbate's atoms vibrate harmonically on a rigid slab, with imaginary modes and those under 50 cm⁻¹ raised to that, which understates the entropy of what is loosely bound.", "°C": [200, 300, 400], "forward": {"rev-vdW-DF2_zero_point_change_to_the_top_eV": -0.14, "rev-vdW-DF2_prefactor_over_the_top_at_300_°C_per_s": "5.3e+12", "log10_rate_constant_per_s": {"rev-vdW-DF2": [-3.4, -0.5, 1.5], "r²SCAN+rVV10": [-3.2, -0.3, 1.7], "optB88-vdW": [-3.0, -0.1, 1.9], "RPBE": [-4.6, -1.5, 0.7], "range": [1.6, 1.4, 1.2], "range_without_RPBE": [0.4, 0.4, 0.4]}}, "backward": {"rev-vdW-DF2_zero_point_change_to_the_top_eV": -0.05, "rev-vdW-DF2_prefactor_over_the_top_at_300_°C_per_s": "3.5e+12", "log10_rate_constant_per_s": {"rev-vdW-DF2": [2.0, 3.9, 5.2], "r²SCAN+rVV10": [2.1, 4.0, 5.3], "optB88-vdW": [2.8, 4.5, 5.8], "RPBE": [1.1, 3.1, 4.5], "range": [1.7, 1.4, 1.3], "range_without_RPBE": [0.8, 0.6, 0.6]}}}, "in_rev-vdW-DF2": {"apart": {"CH2CN(CH2)CH2*": "C to 1 Si (×3)", "CH2*": "C to 1 Ni and 1 Si", "CH2CNCH2*": "C to 1 Si (×2); C to 1 Ni"}, "along_the_path": {"before": {"eV_against_the_top_on_the_structures_mesh": -1.45, "parting_N5–C9_Å": 1.46, "bonded": "C to 1 Si (×3); C to 1 Ni and 1 Si"}, "top": {"eV_against_the_top_on_the_structures_mesh": 0.0, "parting_N5–C9_Å": 2.49, "bonded": "C to 1 Si (×4)"}, "after": {"eV_against_the_top_on_the_structures_mesh": -0.92, "parting_N5–C9_Å": 4.41, "bonded": "C to 1 Si (×3); C to 1 Ni and 1 Si"}}, "at_the_top": {"bonds_to_the_slab_Å": {"C1–Si(s)": [1.99], "C4–Si(s)": [1.94], "C6–Si(s)": [1.98], "C9–Si(s)": [1.82]}, "own_bonds_Å": {"C1–C4": 1.52, "C4–N5": 1.31, "N5–C6": 1.42}, "bader_charge_e": -2.36, "bader_charges_e": {"C1": -0.55, "C4": -0.02, "N5": -1.06, "C6": -0.18, "C9": -0.78}, "work_function_eV": {"clean": 4.74, "with_it": 4.38}, "moment_of_the_cell_μB": 0.52, "largest_move_of_a_slab_atom_Å": 0.28, "wavenumbers_cm-1": "161i 134 155 212 244 295 334 358 397 478 511 573 598 678 685 739 755 882 978 1035 1074 1087 1139 1316 1366 1396 1417 2889 2934 2993 3000 3018 3119", "structure_Å": "C1 0.00 0.00 1.69; H2 -0.14 -1.06 1.95; H3 0.51 0.50 2.53; C4 -1.36 0.63 1.43; N5 -1.69 1.82 1.86; C6 -0.75 2.87 1.87; H7 -1.10 3.75 2.43; H8 0.27 2.59 2.20; C9 -3.94 2.88 1.82; H10 -3.45 3.66 2.42; H11 -4.36 2.04 2.39; Si(s) 1.14 -0.10 0.06; Si(s) -2.53 -0.11 0.06; Si(s) -0.63 3.29 -0.06; Si(s) -4.40 3.17 0.09"}}, "run_times": ["a search for a fragment's poses with the learned potential PET-MAD (119 atoms): 1,476 s on 16 vCPUs (Intel Xeon).", "a search for a step's saddles with the learned potential PET-MAD (119 atoms): 972 s on 16 vCPUs (AMD EPYC).", "rev-vdW-DF2 search for a saddle and its ends in our DFT code, with the learned potential PET-MAD choosing the steps (119 atoms): 1,959 s on 16 vCPUs (Intel Xeon).", "rev-vdW-DF2 relaxation of a slab in our DFT code (108 atoms): 33 s on 16 vCPUs (AMD EPYC).", "rev-vdW-DF2 single point on a slab in our DFT code, with a search for lower electronic states, 3 runs (108 to 119 atoms): 26 to 684 s each on 16 vCPUs (AMD EPYC, Intel Xeon).", "r²SCAN+rVV10 single point on a slab in our DFT code, with a search for lower electronic states (108 atoms): 128 s on 16 vCPUs (AMD EPYC).", "optB88-vdW single point on a slab in our DFT code, with a search for lower electronic states (108 atoms): 47 s on 16 vCPUs (AMD EPYC).", "RPBE single point on a slab in our DFT code, with a search for lower electronic states (108 atoms): 45 s on 16 vCPUs (AMD EPYC).", "searches for saddles and their ends with a learned potential, and not DFT (119 atoms): 16 s on one shared H100.", "r²SCAN+rVV10 single point on a slab in our DFT code, with a search for lower electronic states (119 atoms): 243 s on 32 vCPUs (Intel Xeon).", "optB88-vdW single point on a slab in our DFT code, with a search for lower electronic states (119 atoms): 455 s on 32 vCPUs (Intel Xeon).", "RPBE single point on a slab in our DFT code, with a search for lower electronic states (119 atoms): 182 s on 32 vCPUs (Intel Xeon).", "rev-vdW-DF2 force constants of an adsorbate by finite differences in our DFT code, 2 runs (119 atoms): 499 to 847 s each on 16 vCPUs (AMD EPYC, Intel Xeon)."]}